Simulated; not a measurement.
{"formula": "Sr3Ce2ThBi6", "space_group": "C2/m", "property": "altermagnetism and spin splitting", "method": {"name": "r²SCAN+rVV10", "program": "dft", "known_error": "Its classing of a given order agreed with a second analysis for all 137 antiferromagnets in our tests, so it is as sure as the calculated order and structure."}, "notes": ["The values leave out spin–orbit coupling.", "The remaining notes are on the crystal's structure and ground state.", "r²SCAN leaves the 4f electron of trivalent Ce at the Fermi level, which can make an insulator a metal. A partly filled 4f shell has several states in r²SCAN, and a calculation can end in one that is up to 0.1 eV per atom above the lowest."], "caution": "The crystal's structure or ground state is in some doubt; see the notes after the results.", "values": {"is_altermagnet": false, "largest_spin_moment_within_a_sphere_μB": 0.71}, "structure": {"cell": {"a": 8.156, "b": 14.115, "c": 8.042, "beta": 109.69}, "sites": [["Sr", "2a", 0, 0, 0], ["Sr", "4g", 0, 0.3333, 0], ["Ce", "4h", 0, 0.1667, 0.5], ["Th", "2d", 0, 0.5, 0.5], ["Bi", "4i", 0.2415, 0, 0.7293], ["Bi", "8j", 0.2438, 0.3326, 0.7287]], "relaxed_in": "r²SCAN+rVV10", "starting_structure": "a calculated one from the Alexandria database"}, "ground_state": {"method": "r²SCAN+rVV10", "program": "dft", "energy_above_hull_meV_per_atom": 45, "magnetic_order": "antiferromagnetic"}, "notes_on_the_results": {"notes": ["In the calculated order, spins are opposed in all of the Ce–Ce pairs at 4.71 Å. The real crystal's pattern can be another.", "It isn't an altermagnet, since an inversion takes one spin's atoms to the other's, which makes the two spins' bands the same at every k-point. None of the orders that were searched is one.", "The remaining notes are on the crystal's structure and ground state.", "Only some starts reach its moments, and DFT often gives such a metal moments that the real one lacks, so this one's may not be real.", "Spin–orbit coupling takes the ground state's density of states at the Fermi level from 0.27 to 0.38 per eV per atom."]}}